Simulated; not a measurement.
{"formula": "Cs2KAlH6", "space_group": "Fm-3m", "property": "band gap", "method": {"name": "HSE06, without phonons or spin–orbit coupling, but for the values that name the coupling", "program": "dft", "known_error": "In our tests on 150 semiconductors to which it gave 1 to 4 eV, HSE06 missed the measured gap by 0.3 eV on average, and was up to about 1 eV too narrow in ionic ones."}, "values": {"band_gap_eV": 3.95, "gap_type": "indirect", "valence_top_at": "W", "conduction_bottom_at": "Γ", "least_direct_gap_eV": 4.38, "least_direct_gap_at": "Γ", "band_gap_with_spin_orbit_eV": 3.95}, "structure": {"cell": {"a": 8.842}, "sites": [["Cs", "8c", 0.25, 0.25, 0.25], ["K", "4a", 0, 0, 0], ["Al", "4b", 0.5, 0.5, 0.5], ["H", "24e", 0.299, 0, 0]], "relaxed_in": "r²SCAN", "starting_structure": "a calculated one from the Alexandria database"}, "ground_state": {"method": "r²SCAN", "program": "dft", "energy_above_hull_meV_per_atom": 0, "band_gap_eV": 3.5, "magnetic_order": "none"}, "notes_on_the_results": {"notes": ["Spin–orbit coupling doesn't change the gap in r²SCAN on this structure, and so is taken not to change HSE06's."]}, "run_times": {"this_property": ["HSE06 single point with band energies (10 atoms, 3×3×3 k-mesh, bands at 3 k-points): 8 s on 16 vCPUs (Intel Xeon).", "r²SCAN+SOC single point with band energies (10 atoms, 4×4×4 k-mesh, with a search for the band edges over many further k-points): 3 s on 16 vCPUs (AMD EPYC).", "Together these used 2.9 vCPU-minutes.", "Of these, the runs added for a study of the band edges with spin–orbit coupling (methods run: r²SCAN+SOC) used 48 vCPU-seconds.", "A calculation may also rest on runs that weren't added for it."]}}